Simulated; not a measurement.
{"formula": "MgZnSeS", "space_group": "P3m1", "property": "lattice thermal conductivity", "of": {"temperature_K": 300}, "method": {"name": "the phonons' Boltzmann equation with three-phonon, four-phonon and isotope scattering, and wave-like tunnelling between branches, on forces from r²SCAN", "program": "The DFT code, phono3py 4.13 and FourPhonon 1.3, with our own scripts for the force constants", "known_error": "In our test of r²SCAN near 300 K on 44 crystals that are bonded in three dimensions, it lay typically 13% above single crystals' measured values and 50% above polycrystals', and one in ten was off by a factor of 2."}, "notes": ["Mg and Zn are ordered here on sites with like surroundings, over which a real sample may mix them at random. The conductivity is the ordered model's. Scattering by disorder is left out, so the disordered alloy's may be several times lower, above all where it mixes unlike masses.", "The conductivity is a mean over directions, for the perfect lattice as it is at 0 K, whether or not that survives to this temperature.", "The force constants were fitted to the forces in 150 randomly displaced supercells, with Born charges found by perturbation theory with r²SCAN.", "The strongest bonds set the cubic forces' share, which says little of a loosely held atom.", "The carriers' medians are weighted by the heat that each mode carries, and that of the free path needn't be the product of the other two. These medians follow whichever modes still carry the heat, so more scattering can raise them.", "Branches are counted from the lowest at each wavevector.", "The phonons' mesh has 3,971 wavevectors, and a listed mode's share of the heat is that of all its equivalent wavevectors together. The modes nearest Γ also stand for the longer waves that the mesh misses, so their shares, and those of the lowest frequencies, depend on the mesh.", "Tunnelling between branches is in the conductivity, and is left out of the shares of the heat and of the medians.", "The grains' walls are taken to scatter every phonon. The values by axis within one grain include tunnelling.", "Wavevectors q are in the reciprocal axes of the conventional cell.", "The remaining notes are on the crystal's structure and ground state.", "The gap in r²SCAN is typically 20 to 30% too narrow, by our tests."], "values": {"conductivity_W_per_m_K": 13, "conductivity_by_axis_W_per_m_K": {"a": 13, "b": 13, "c": 13}, "isotopically_pure_conductivity_W_per_m_K": 13, "conductivity_in_100_nm_grains_W_per_m_K": 6.2, "conductivity_by_axis_within_one_100_nm_grain_W_per_m_K": {"a": 6.5, "b": 6.5, "c": 5.7}, "frequency_below_which_heat_is_carried_in_100_nm_grains_cm-1": {"50%": 65, "90%": 110}, "percent_of_heat_by_the_lowest_three_branches_in_100_nm_grains": 71, "lattice_thermal_diffusivity_mm2_per_s": 7.6, "isochoric_heat_capacity_MJ_per_m3_K": 1.66, "heat_carriers": {"median_free_path_nm": 100, "median_speed_km_per_s": 2.3, "median_lifetime_ps": 40, "percent_of_heat_capacity_that_carries_half_the_heat": 1.6}, "frequency_below_which_heat_is_carried_cm-1": {"50%": 52, "90%": 95}, "percent_of_heat_by_frequency_cm-1": {"0 to 20": 14, "20 to 40": 23, "40 to 60": 26, "60 to 80": 21, "80 to 100": 9, "100 to 120": 4, "over 120": 4}, "percent_of_heat_by_branch": {"1": 32, "2": 33, "3": 17, "4": 9, "5": 8, "6": 0, "7 to 12": 1}, "modes_that_carry_the_most_heat": [{"branch": 1, "at": "q = (1/19, 0, 0)", "equivalent_wavevectors": 6, "frequency_cm-1": 12, "speed_km_per_s": 2.4, "lifetime_ps": 620, "percent_of_heat": 3.6}, {"branch": 3, "at": "q = (1/19, 0, 0)", "equivalent_wavevectors": 6, "frequency_cm-1": 25, "speed_km_per_s": 4.9, "lifetime_ps": 120, "percent_of_heat": 3.0}, {"branch": 2, "at": "q = (1/19, 0, 1/11)", "equivalent_wavevectors": 6, "frequency_cm-1": 19, "speed_km_per_s": 3.0, "lifetime_ps": 360, "percent_of_heat": 2.9}, {"branch": 2, "at": "q = (1/19, 0, 0)", "equivalent_wavevectors": 6, "frequency_cm-1": 13, "speed_km_per_s": 2.4, "lifetime_ps": 300, "percent_of_heat": 1.8}, {"branch": 3, "at": "q = (1/19, 0, 1/11)", "equivalent_wavevectors": 6, "frequency_cm-1": 34, "speed_km_per_s": 4.8, "lifetime_ps": 79, "percent_of_heat": 1.6}, {"branch": 3, "at": "q = (0, 1/19, 1/11)", "equivalent_wavevectors": 6, "frequency_cm-1": 34, "speed_km_per_s": 4.8, "lifetime_ps": 68, "percent_of_heat": 1.4}, {"branch": 1, "at": "q = (0, 1/19, 1/11)", "equivalent_wavevectors": 6, "frequency_cm-1": 17, "speed_km_per_s": 2.4, "lifetime_ps": 270, "percent_of_heat": 1.3}, {"branch": 3, "at": "q = (0, 0, 1/11)", "equivalent_wavevectors": 2, "frequency_cm-1": 26, "speed_km_per_s": 5.6, "lifetime_ps": 120, "percent_of_heat": 1.3}], "heat_capacity_weighted_anharmonic_linewidth_percent_of_frequency": 1.6, "cubic_forces_at_classical_thermal_displacements_percent_of_harmonic": 22, "four_phonon_percent_of_heat_carrying_phonons_scattering": 15, "tunnelling_percent_of_conductivity": 1}, "structure": {"cell": {"a": 3.995, "c": 6.586}, "sites": [["Mg", "1a", 0, 0, 0], ["Zn", "1b", "1/3", "2/3", 0.4793], ["Se", "1b", "1/3", "2/3", 0.8512], ["S", "1a", 0, 0, 0.3727]], "relaxed_in": "r²SCAN", "starting_structure": "a calculated one from the Open Quantum Materials Database"}, "ground_state": {"method": "r²SCAN", "program": "dft", "energy_above_hull_meV_per_atom": 86, "magnetic_order": "none"}, "notes_on_the_results": {"notes": ["The conductivity would be 19% higher without four-phonon scattering, and 2% lower in the relaxation-time approximation.", "Our own correction for the longest sound waves, which phono3py's mesh samples poorly, gives 9% of the conductivity.", "By the fitted force constants, the lowest optical mode at Γ is 62 cm⁻¹, moving the atoms mostly perpendicular to c, with 40% of its kinetic energy on Zn, 37% on Se, 12% on S and 11% on Mg; and the lowest mode of the waves that double the cell, at A, is 46 cm⁻¹, moving the atoms mostly perpendicular to c, with 41% of its kinetic energy on Se, 35% on Zn, 13% on S and 11% on Mg. A mode can be low because its atoms are heavy, so these shares needn't show which atom is held most loosely.", "A separate calculation of its harmonic spectrum, by frozen waves, found no imaginary mode at its own wavevectors."]}, "run_times": {"this_property": ["Drawing of randomly displaced supercells: 1 s on 4 vCPUs (AMD EPYC).", "r²SCAN single point, 24 runs: from 7 s (32 atoms, 12 k-points) to 20 s (32 atoms, 36 k-points) on 16 vCPUs (AMD EPYC), summing to 4.7 min.", "r²SCAN single point, 130 runs: from 9 s (16 atoms, 16 k-points) to 28 s (24 atoms, 18 k-points) on 4 vCPUs (AMD EPYC), summing to 39 min.", "r²SCAN DFPT permittivity and Born charges with their ground state (4 atoms, 196 k-points, further k-points of its own for the field's response): 21 s on 4 vCPUs (AMD EPYC).", "phono3py and FourPhonon, phonon Boltzmann transport with three-phonon scattering and randomly sampled four-phonon processes, after a fit of force constants to given forces (4 atoms, 3,971 three-phonon q-points): 7.5 min on 16 vCPUs (AMD EPYC).", "Together these used 5.9 vCPU-hours."]}}